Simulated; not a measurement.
{"formula": "CeIn2", "space_group": "Imma", "property": "plasma frequency and Fermi velocity", "method": {"name": "r²SCAN", "program": "The DFT code and BoltzTraP2 26.3.1", "known_error": "In our tests on 28 metals, its plasma frequencies missed the measured ones by 13% in the median and were mostly too high, most of all in the magnets Fe and FeSn, at 1.7 and 2.6 times the measured."}, "notes": ["BoltzTraP2 interpolated the bands from 1408 irreducible k-points. The sums over the Fermi surface are at 300 K, without spin–orbit coupling. The plasma frequency is Drude's, unscreened. All electrons are taken to have one mean free path λ, which isn't calculated. Correlations that make electrons heavier are left out.", "These are the figures of the magnetic order that is given, and can change much with that order.", "Where Ce's 4f states lie at the Fermi level, their correlation can make the real velocity and plasma frequency far lower.", "The remaining notes are on the crystal's structure and ground state.", "r²SCAN leaves the 4f electron of trivalent Ce at the Fermi level, which can make an insulator a metal. A partly filled 4f shell has several states in r²SCAN, and a calculation can end in one that is up to 0.1 eV per atom above the lowest.", "r²SCAN can give a metal moments that are too large, or that the real one lacks, and can choose the wrong order."], "caution": "The crystal's structure or ground state is in some doubt; see the notes after the results.", "values": {"plasma_frequency_eV": 2.65, "rms_fermi_velocity_1e5_m_per_s": 4.1, "resistivity_times_mean_free_path_1e-16_ohm_m2": 30.4, "lowest_plasma_frequency_eV": 2.49, "highest_plasma_frequency_eV": 2.94, "resistivity_times_mean_free_path_along_best_axis_1e-16_ohm_m2": 28.9, "resistivity_times_mean_free_path_along_worst_axis_1e-16_ohm_m2": 33.5, "spin_polarisation_of_current_percent": -6}, "structure": {"cell": {"a": 4.76, "b": 7.655, "c": 9.144}, "sites": [["Ce", "4e", 0, 0.25, 0.0596], ["In", "8h", 0, 0.0514, 0.6591]], "relaxed_in": "r²SCAN", "starting_structure": "a calculated one from the Open Quantum Materials Database"}, "ground_state": {"method": "r²SCAN", "program": "dft", "energy_above_hull_meV_per_atom": 0, "magnetic_order": "ferromagnetic", "kind_of_order_is_decided_in_this_method": false}, "notes_on_the_results": {"notes": ["The plasma frequency is 2.94 eV along c, 2.51 along b and 2.49 along a, with a root mean square of 2.65.", "The resistivity times λ is 28.9 × 10⁻¹⁶ Ω m² along c, 29.2 along b and 33.5 along a, with a harmonic mean of 30.4.", "The mean plasma frequency is 1.82 eV for the majority spin and 1.93 eV for the minority spin, which add in squares. In these sums the two spins have 0.23 and 0.21 states per eV and atom, with root-mean-square velocities of 3.90 and 4.31 × 10⁵ m/s. With one relaxation time, the current's spin polarisation is 6%, in favour of the minority spin.", "The remaining notes are on the crystal's structure and ground state.", "Learned potentials relaxed some other structures of this formula and put them higher, and DFT didn't calculate them, so one may still be lower.", "The magnetic order is undecided, since the lowest states are too close to rank with confidence."]}, "run_times": {"this_property": ["r²SCAN single point with band energies, 8 runs (6 atoms, 768 k-points, spin-polarised): from 59 s (bands at 320 k-points) to 88 s (bands at 704 k-points) on 16 vCPUs (AMD EPYC), summing to 9.7 min.", "BoltzTraP2, band interpolation and Boltzmann transport, 4 runs (6 atoms): from 4 s (13 bands, 89 irreducible k-points) to 14 s (14 bands, 1,408 irreducible k-points) on 4 vCPUs (Intel Xeon), summing to 29 s.", "Together these used 2.6 vCPU-hours."]}}